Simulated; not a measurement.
{"material": "amorphous As₃₁Sb₁₄Te₅₅", "family": "chalcogenide glasses", "design": {"Ge": 0, "As": 31, "Sb": 14, "Si": 0, "Ga": 0, "chalcogens": {"Te": 100}}, "nominal_atomic_percent": {"As": 31, "Sb": 14, "Te": 55.0}, "method": "One small cell of this glass, which a learned potential quenched from the melt. r²SCAN-D3 in the DFT code relaxed the atoms without spin, in a cell whose volume the potential had set, and HSE06 was run on the result. A gap lies between a cell's highest filled and lowest empty levels at Γ. The gap without tail states leaves about four orbitals per hundred atoms out of each band. The formation energy is from the elements' crystals, with no correction. The quench is many orders of magnitude faster than any real melt's, and the glass has no hydrogen or pores, so a deposited film may be denser or lighter. This composition may crystallise or unmix when it is really melted. In tests r²SCAN-D3 lowered the potential's resting cells by 20 to 75 meV/atom, so the potential's structures are approximate. No glass with Sb and without Ge was compared with measurements. In such selenides this potential has given Sb four Se at 2.72 Å, where measured Ge–Ga–Sb–Se glasses have three at 2.58 Å, so this network may be its artefact.", "check_against_measurements": "None of these values has been checked against measurements.", "atoms_in_the_cell": {"As": 25, "Sb": 11, "Te": 44}, "shows_crystalline_order": false, "formation_energy_ev_per_atom": 0.073, "r2scan_gap_ev": 0.725, "r2scan_gap_without_tail_states_ev": 1.004, "hse06_gap_ev": 1.031, "hse06_gap_without_tail_states_ev": 1.33, "relaxation": {"converged": true, "steps": 16, "energy_change_ev": -2.342, "largest_force_left_ev_per_angstrom": 0.044}, "structure_from_the_learned_potential": {"cubic_cell_side_angstrom": 13.748, "positions_angstrom": {"As": [[11.497, 0.497, 4.304], [5.721, 9.99, 11.59], [11.801, 3.689, 12.255], [13.447, 0.514, 5.854], [1.336, 0.969, 3.993], [11.395, 11.765, 4.182], [7.783, 3.099, 2.589], [9.091, 11.509, 3.291], [7.904, 8.853, 11.105], [6.963, 3.364, 9.56], [0.275, 1.491, 10.284], [10.72, 4.451, 0.605], [5.82, 9.963, 8.056], [10.387, 2.707, 8.926], [8.216, 10.047, 5.122], [1.297, 5.633, 1.368], [9.315, 13.062, 7.772], [2.099, 12.434, 3.253], [4.466, 1.324, 12.72], [4.312, 12.523, 4.37], [9.451, 1.647, 6.842], [11.978, 0.089, 9.875], [13.371, 1.808, 12.692], [4.571, 8.779, 6.244], [4.299, 8.984, 9.821]], "Sb": [[3.141, 9.489, 0.997], [11.759, 7.631, 9.058], [1.989, 13.142, 10.541], [1.495, 4.062, 5.272], [11.537, 8.006, 2.062], [4.37, 5.98, 12.621], [2.193, 5.673, 8.979], [5.57, 6.514, 3.342], [6.692, 12.356, 10.444], [13.677, 5.644, 12.204], [13.296, 10.079, 12.711]], "Te": [[13.137, 4.857, 2.908], [10.862, 6.659, 6.479], [13.045, 11.331, 9.743], [11.544, 13.657, 12.459], [2.554, 13.292, 13.312], [13.538, 10.06, 1.844], [5.796, 9.62, 3.976], [6.866, 13.712, 12.999], [4.467, 3.708, 3.66], [9.204, 11.128, 11.133], [2.328, 3.91, 11.669], [7.252, 12.224, 6.328], [9.47, 9.859, 1.301], [0.435, 8.928, 8.368], [3.668, 0.26, 6.461], [2.505, 11.629, 7.352], [8.666, 1.715, 10.71], [4.349, 1.049, 10.084], [1.013, 10.884, 5.063], [5.231, 6.485, 9.91], [11.512, 7.887, 12.432], [5.7, 8.312, 0.28], [5.674, 6.411, 6.183], [8.54, 6.722, 3.127], [11.076, 11.385, 6.792], [2.985, 3.33, 7.682], [9.706, 2.103, 1.107], [7.557, 0.907, 4.009], [8.788, 5.681, 12.855], [1.914, 8.531, 12.364], [2.513, 7.445, 2.947], [1.465, 6.741, 6.372], [5.086, 0.492, 2.516], [6.091, 11.845, 1.241], [6.859, 2.077, 7.245], [9.217, 4.402, 4.393], [8.006, 8.582, 8.47], [13.061, 5.122, 9.369], [12.843, 2.991, 6.471], [8.988, 4.963, 8.778], [2.975, 3.538, 1.335], [6.505, 4.124, 13.152], [13.107, 0.822, 2.262], [12.028, 8.505, 4.838]]}}, "structure_relaxed_by_dft": {"cubic_cell_side_angstrom": 13.748, "positions_angstrom": {"As": [[11.103, 0.808, 4.003], [5.909, 10.019, 11.602], [11.805, 3.474, 11.928], [13.06, 0.766, 5.606], [0.897, 1.307, 3.738], [11.339, 12.093, 3.958], [7.957, 3.265, 2.457], [9.143, 11.423, 3.006], [8.026, 8.861, 11.081], [7.061, 3.456, 9.303], [0.248, 1.257, 9.907], [10.789, 4.034, 0.355], [5.775, 10.035, 8.078], [10.425, 2.358, 8.979], [8.61, 10.118, 5.068], [1.229, 5.723, 1.542], [9.042, 12.893, 7.732], [1.876, 12.815, 3.239], [4.22, 1.035, 12.504], [4.055, 13.097, 4.365], [9.463, 1.439, 6.867], [11.955, 13.567, 9.638], [13.555, 1.716, 12.326], [4.647, 8.65, 6.278], [4.429, 9.039, 9.906]], "Sb": [[3.252, 9.343, 1.085], [11.691, 7.809, 9.039], [1.909, 12.864, 10.358], [1.504, 4.216, 5.755], [11.647, 7.537, 2.434], [4.503, 5.875, 12.758], [2.27, 6.246, 9.155], [5.781, 6.571, 3.353], [6.906, 12.253, 10.431], [13.536, 5.508, 12.21], [13.174, 9.751, 13.359]], "Te": [[13.447, 4.902, 3.452], [10.768, 6.885, 6.483], [13.002, 11.174, 10.311], [11.454, 13.676, 12.206], [2.355, 13.056, 13.224], [0.355, 9.602, 2.244], [5.865, 9.458, 3.995], [6.626, 13.493, 13.062], [4.246, 3.424, 4.105], [9.227, 11.125, 11.701], [2.273, 3.534, 11.744], [7.187, 12.156, 6.013], [10.056, 9.667, 1.266], [0.182, 9.379, 8.352], [3.384, 1.191, 6.122], [2.735, 12.253, 7.208], [8.5, 1.777, 10.72], [4.462, 0.614, 9.944], [1.049, 11.28, 5.205], [5.396, 6.606, 10.038], [11.48, 7.53, 12.638], [5.871, 7.874, 0.451], [5.751, 6.326, 6.344], [8.99, 6.694, 3.24], [10.832, 11.342, 6.486], [2.855, 3.628, 8.522], [9.468, 1.866, 0.809], [7.489, 0.926, 3.508], [8.822, 5.481, 12.992], [1.913, 8.528, 12.478], [2.867, 7.256, 3.066], [1.535, 6.947, 6.509], [4.881, 1.127, 2.53], [5.727, 11.766, 1.229], [6.951, 2.118, 7.032], [9.528, 4.223, 4.31], [8.099, 8.891, 8.424], [13.154, 5.408, 9.375], [12.663, 3.192, 6.558], [9.331, 4.764, 8.78], [2.556, 3.551, 0.93], [6.512, 3.854, 12.954], [12.727, 0.983, 1.93], [12.242, 8.654, 4.992]]}}, "run_times": ["a learned potential's quench at 0.5 K/ps in LAMMPS, 4 melts to a run, 4 runs (400 atoms): 5,072 to 5,551 s each on 4 vCPUs (AMD EPYC).", "a learned potential's quench of 6 small cells in LAMMPS (80 atoms): 220 s on 4 vCPUs (AMD EPYC).", "r²SCAN-D3 relaxation, 6 runs (80 atoms): 167 to 404 s each on 16 vCPUs (AMD EPYC, Intel Xeon).", "r²SCAN-D3 single point, 6 runs (80 atoms): 10 to 20 s each on 16 vCPUs (AMD EPYC, Intel Xeon).", "HSE06 single point, 6 runs (80 atoms): 53 to 77 s each on 16 vCPUs (AMD EPYC, Intel Xeon)."]}